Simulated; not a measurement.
{"formula": "CuCr(PO4)2", "space_group": "P2_1/m", "property": "Bader charges", "method": {"name": "r²SCAN+U (U = 3 eV on Cu and 1 eV on Cr), with Bader's analysis of the density", "program": "our DFT code", "known_error": "In our tests on over 100 crystals, our DFT code's and VASP's mean charges of an element differed by 0.01 e in the median, and by about 0.3 e at most, in perchlorates, where our DFT code's match a calculation with all the electrons."}, "notes": ["Sites are numbered by element in the order of the structure's list, and are given only where an element's atoms differ by 0.05 e or more.", "A Bader charge is not an oxidation state: in a salt it's usually smaller, and in an alloy it also counts how the atoms share the space.", "Our own script averages the atoms' charges, and gives any maximum of the density on a bond between two like atoms of a non-metal or metalloid to those atoms.", "The remaining notes are on the crystal's structure and ground state.", "In our tests on ten oxides and oxychlorides of divalent Cu, the gap in r²SCAN with a U missed measured ones by 0.4 eV on average, and was from 1.0 too narrow to 0.4 too wide.", "r²SCAN+U can choose the wrong magnetic order, or give one to a crystal that really has none."], "structure": {"cell": {"a": 4.742, "b": 5.759, "c": 9.742, "beta": 92.59}, "sites": [["Cu", "2e", 0.0928, 0.25, 0.2159], ["Cr", "2e", 0.4422, 0.25, 0.7201], ["P", "2e", 0.5912, 0.25, 0.4114], ["P", "2e", 0.8884, 0.25, 0.904], ["O", "2e", 0.1964, 0.25, 0.8707], ["O", "2e", 0.2741, 0.25, 0.3903], ["O", "2e", 0.6802, 0.25, 0.5629], ["O", "2e", 0.8533, 0.25, 0.0565], ["O", "4f", 0.2851, 0.5513, 0.1711], ["O", "4f", 0.2768, 0.5337, 0.6619]], "relaxed_in": "r²SCAN+U (U = 3 eV on Cu and 1 eV on Cr)", "starting_structure": "a calculated one from the Alexandria database"}, "values": {"mean_charges_e": {"Cu": 1.36, "Cr": 2.14, "P": 3.87, "O": -1.41}, "charges_of_unlike_sites_e": {"O1": -1.45, "O2": -1.44, "O3": -1.44, "O4": -1.46, "O5": -1.38, "O6": -1.35}, "mean_basin_volumes_Å3": {"Cu": 9.4, "Cr": 7.2, "P": 2.8, "O": 13.8}}, "ground_state": {"method": "r²SCAN+U", "program": "our DFT code", "energy_above_hull_meV_per_atom": 64, "magnetic_order": "antiferromagnetic"}, "run_times": {"this_property": ["Our DFT code, r²SCAN+U single point with Bader charges (48 atoms, 72 k-points, spin-polarised): 81 s on 16 vCPUs (AMD EPYC)."]}}